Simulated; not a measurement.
{"formula": "Sr4S3", "space_group": "R-3m", "property": "band gap", "method": {"name": "HSE06, without phonons or spin–orbit coupling", "program": "dft", "known_error": "In our tests HSE06 closed several narrow gaps, of up to 0.3 eV, and an optical one of 0.75 eV. A zero can also be false where the real crystal has a lower symmetry."}, "notes": ["The calculation keeps the crystal's symmetry, so it could miss a gap that needs orbitals or charges to order, or atoms to pair."], "structure": {"cell": {"a": 4.244, "c": 42.018}, "sites": [["Sr", "6c", 0, 0, 0.1243], ["Sr", "6c", 0, 0, 0.3745], ["S", "3a", 0, 0, 0], ["S", "6c", 0, 0, 0.2503]], "relaxed_in": "r²SCAN+rVV10", "starting_structure": "a guess, made by putting other elements into a known structure and scaling its cell"}, "values": {"band_gap_eV": 0.0}, "ground_state": {"method": "r²SCAN+rVV10", "program": "dft", "energy_above_hull_meV_per_atom": 44, "band_gap_eV": 0.0, "magnetic_order": "none"}, "notes_on_the_results": {"notes": ["The valence and conduction bands overlap, by at least 0.16 eV."]}, "run_times": {"this_property": ["HSE06 single point with band energies (7 atoms, 100 k-points, bands at 4 k-points): 22 s on 16 vCPUs (AMD EPYC)."]}}